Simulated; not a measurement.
{"formula": "Ru2GaAs", "space_group": "P4/mmm", "property": "relaxed structure and formation energy", "method": {"name": "r²SCAN", "program": "dft", "known_error": "On compounds other than oxides and halides in our tests, it missed measured formation enthalpies by 0.06 eV per atom and volumes by 1.6% on average. Its competing phases and elements may have used any of our builds. Put on one zero, their energies agreed within 0.13 meV per atom in nine of ten, but about one magnetic run in fifty ended in another state."}, "notes": ["A learned potential took the relaxation's first steps, and DFT finished it. No distortion of lower symmetry was looked for, except any that an order of spins or orbitals brings, so the crystal may be unstable against one.", "The hull is built from a list of measured and predicted phases of these elements, in the same method. Most of those were relaxed by a learned potential and then loosely by DFT, which in a few left the potential's cell as it was.", "In our tests the cohesive energies of 22 transition metals missed by 0.4 eV per atom on average, and a compound carries its elements' errors in proportion.", "The states at the Fermi level are averaged over about 0.1 eV.", "Our list of phases has no other structure of this formula, so none was compared."], "structure": {"cell": {"a": 3.01, "c": 6.052}, "sites": [["Ru", "2g", 0, 0, 0.2558], ["Ga", "1c", 0.5, 0.5, 0], ["As", "1d", 0.5, 0.5, 0.5]], "relaxed_in": "r²SCAN", "before_relaxation": {"source": "a calculated one from the Alexandria database", "space_group": "P4/mmm", "cell": {"a": 3.041, "c": 6.106}, "sites": [["Ru", "2g", 0, 0, 0.2551], ["Ga", "1c", 0.5, 0.5, 0], ["As", "1d", 0.5, 0.5, 0.5]]}}, "values": {"formation_energy_eV_per_atom": -0.236, "energy_above_hull_meV_per_atom": 98, "cohesive_energy_eV_per_atom": 4.81, "band_gap_eV": 0.0, "states_at_fermi_level_per_eV_per_atom": 0.23, "unenhanced_sommerfeld_coefficient_mJ_per_K2_per_mol_of_atoms": 0.55, "density_g_per_cm3": 10.5, "volume_Å3_per_atom": 13.71, "magnetic_order": "none", "dimensions_of_bonding": 3, "is_polar": false, "nearest_neighbours_Å": {"Ru–As": 2.59, "Ru–Ga": 2.63}, "neighbours": {"Ru": "4 As at 2.59 Å, 4 Ga at 2.63 Å and 6 Ru (1 at 2.96, 4 at 3.01 and 1 at 3.10 Å)", "Ga": "8 Ru at 2.63 Å, 4 Ga at 3.01 Å and 2 As at 3.03 Å", "As": "8 Ru at 2.59 Å, 4 As at 3.01 Å and 2 Ga at 3.03 Å"}, "lowest_mixture_of_other_formulas": [{"formula": "RuAs2", "space_group": "Pnnm", "share_of_atoms": 0.375, "formation_energy_eV_per_atom": -0.451, "structure_is_from": "the Materials Project"}, {"formula": "RuGa2", "space_group": "Fddd", "share_of_atoms": 0.375, "formation_energy_eV_per_atom": -0.439, "structure_is_from": "the Materials Project"}, {"formula": "Ru", "share_of_atoms": 0.25}], "energy_above_that_mixture_meV_per_atom": 98}, "notes_on_the_results": {"notes": ["Through its 4 As, Ru shares a face with 1 Ru, edges with 8 Ru, and corners with 8 Ru (Ru–As–Ru 110 to 180°). That count leaves out Ga.", "The formation energy is relative to hcp Ru, α-Ga and black As (not its usual form).", "No lower state came from starting with parallel spins.", "Its electrons could fill whole bands, but these overlap the next by at least 1.41 eV."]}, "run_times": {"relaxation_and_ground_state": ["The learned potential PET-MAD, first guess at the structure, which DFT may not use (4 atoms): 12 s on 4 vCPUs (AMD EPYC).", "r²SCAN single point, 4 runs (4 atoms): from 5 s (512 k-points, light settings) to 13 s (192 k-points, spin-polarised) on 4 vCPUs, summing to 39 s.", "r²SCAN relaxation (4 atoms, 648 k-points, 5 steps): 11 s on 4 vCPUs (Intel Xeon).", "r²SCAN relaxation (4 atoms, 3,872 k-points, 4 steps): 10 s on 16 vCPUs (AMD EPYC).", "r²SCAN single point with band energies (4 atoms, 810 k-points, bands at 337 k-points): 19 s on 4 vCPUs (Intel Xeon).", "Together these used 8.1 vCPU-minutes."]}}